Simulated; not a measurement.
{"material": "amorphous SiO₂/largely crystalline HfO₂ with an oxide layer of 75% Lu and 25% Ba", "family": "dipole layers between amorphous silica and largely crystalline hafnia", "design": {"dopant": "Lu", "codopant": "Ba", "share": 25}, "added_cations_1e14_per_cm2": {"Ba": 1.81, "Lu": 5.44}, "method": "Learned potentials made this structure. NEP89 quenched the two films, and PET-MAD relaxed them, and then, with every mass set to 25 u, melted the middle of the stack at 5000 K, held it at 3200 K for 4.5 ps, cooled it to 1400 K in 9 ps and then to 100 K, and relaxed it. r²SCAN at 500 eV (PAW, Γ point, dipole correction) then relaxed it for up to 12 steps, towards 0.12 eV/Å. Atoms tagged 0 stayed where the potentials put them, and those tagged 2 moved as one body. The undoped stacks' and crystalline oxides' values were calculated beforehand in the DFT code, with the same PAW files. A threshold shift is the vacuum step of a blank, which is the same stack with a layer of HfO₂, less this stack's.", "check_against_measurements": "This method missed its check: for six elements, differences between mean shifts were 0.32 V off, where 0.25 was allowed and predicting no change gives 0.44. That supports a large change's direction, and not its size. The other quantities are unchecked. No measured shift was compared for Ba. No measured shift was compared for Lu.", "limits": "There is no silicon channel, gate metal or fixed charge, and the layer was put at the interface by hand. The potentials have no explicit long-range electrostatics. PET-MAD's energies favour large dipoles more than r²SCAN's do, so it probably exaggerates differences between layers. The slab's free faces can set its gap. The melt's height is fixed by an assumed volume for each oxide, which the added thickness mostly repeats.", "note": "This is one small glass. Its step scatters from glass to glass by 0.6 to 1.2 V, depending on the layer, so only the mean of many is a prediction. A state's shares are as the DFT code divides it among the atoms, and another division would give other shares.", "zero_of_the_shifts": "The blank only adds HfO₂ to HfO₂, which should shift nothing, yet its vacuum step lies 0.26 ± 0.05 V from that of the stack with no layer, for an unknown cause. So the zero of these shifts is unsure by about that much, and those from the blank were mostly more negative than the measured ones.", "threshold_shift_of_all_cells_V": {"mean": -0.548, "standard_error": 0.073, "cells": 128, "mean_from_the_stack_with_no_layer": -0.284}, "r2SCAN": {"vacuum_step_hafnia_less_silica_eV": -0.958, "slab_gap_eV": 3.92, "highest_filled_state_shares": {"Si": 0.0, "O": 0.96, "Hf": 0.04, "Ba": 0.0, "Lu": 0.0}, "lowest_empty_state_shares": {"Si": 0.03, "O": 0.56, "Hf": 0.24, "Ba": 0.07, "Lu": 0.1}, "threshold_shift_V": -0.643, "largest_force_left_eV_per_angstrom": 0.128, "dopants": {"Ba": {"effective_coordination_number": 5.23, "oxygen_bond_angstrom": 2.708, "share_of_its_oxygens_on_Si": 0.67, "share_of_its_oxygens_on_Hf": 0.5}, "Lu": {"effective_coordination_number": 5.24, "oxygen_bond_angstrom": 2.205, "share_of_its_oxygens_on_Si": 0.64, "share_of_its_oxygens_on_Hf": 0.36}}, "Si_O_Si_bridges": 38, "oxygens_on_one_Si": 20, "O_O_bonds": 0}, "structure_from_the_learned_potentials": {"cell_angstrom": [10.5, 10.5, 29.0], "elements": "Si Si Si Si O Si O O O O O O O O Si O Si O O O O Si Si O Si O Si Si O Si O Si O O Si O O Si Si O Si O O O Si O Si O O O O O O O O Si O O O Si O O O O O O Si O O O Si O O O O Hf Hf Hf O O Hf O Hf O Hf O O Hf O O Hf Hf O O Hf Hf O O Hf Hf O O O O Hf O O Hf O Hf O O Hf O O O O O O O Hf O O O O Hf Hf O O O O O Hf Hf O O O O O O O O Hf Hf O Ba O Lu Lu Lu O Lu O O Lu O Lu O Ba O O O O", "tags": "1011010101001010100110011001000000101001000111001101111100101101010111101222222221111221111221211111112211122121212122121112112122111222121222221111111111111111111", "positions_angstrom": [[5.286, 2.996, 12.115], [0.029, 0.477, 6.143], [7.268, 1.772, 16.254], [1.35, 1.324, 9.841], [0.359, 4.674, 5.503], [8.004, 2.543, 11.18], [9.82, 3.483, 7.525], [6.954, 3.357, 12.252], [0.684, 6.24, 7.713], [4.884, 1.626, 12.836], [0.181, 1.954, 5.491], [3.672, 9.9, 7.795], [10.114, 7.856, 9.798], [10.15, 7.222, 5.514], [4.338, 4.061, 9.37], [7.643, 7.976, 5.592], [10.208, 6.431, 9.046], [6.54, 6.491, 7.39], [8.519, 3.264, 5.223], [1.896, 1.154, 11.327], [1.942, 9.481, 12.918], [5.299, 6.483, 8.402], [2.772, 0.63, 7.193], [7.502, 3.356, 16.54], [6.982, 10.401, 10.468], [7.267, 3.893, 7.445], [9.726, 9.904, 8.663], [1.439, 4.299, 10.328], [4.418, 3.445, 7.894], [9.18, 8.419, 6.019], [9.658, 9.838, 5.343], [4.358, 3.107, 6.324], [4.987, 6.878, 5.312], [2.139, 1.494, 8.421], [0.721, 4.021, 14.929], [1.559, 10.446, 6.351], [0.931, 0.262, 15.075], [0.732, 6.16, 6.083], [6.57, 6.749, 5.802], [5.074, 7.905, 9.077], [3.713, 6.039, 5.974], [9.44, 8.628, 7.638], [3.912, 6.239, 7.578], [6.194, 1.702, 15.052], [4.308, 9.314, 9.233], [2.662, 7.079, 12.157], [8.556, 4.02, 8.4], [9.779, 0.637, 7.587], [4.712, 3.107, 10.612], [10.004, 3.665, 13.967], [2.232, 6.563, 5.581], [9.24, 1.841, 11.905], [5.376, 5.31, 9.504], [5.558, 10.214, 9.713], [8.405, 3.402, 9.877], [2.239, 9.936, 14.472], [7.074, 5.351, 5.152], [8.817, 5.601, 8.723], [0.689, 2.86, 10.023], [9.993, 3.36, 5.914], [0.421, 5.491, 10.177], [6.943, 1.505, 10.583], [3.708, 4.437, 5.626], [0.402, 10.456, 9.673], [3.584, 1.677, 6.235], [1.766, 4.208, 11.924], [7.146, 3.866, 5.82], [2.798, 4.508, 9.525], [3.169, 9.14, 10.406], [8.345, 10.003, 9.606], [3.112, 8.616, 11.984], [5.812, 2.971, 5.59], [3.732, 2.598, 17.207], [0.844, 6.626, 23.795], [7.848, 6.625, 23.788], [4.347, 0.007, 22.318], [6.096, 2.671, 23.418], [7.847, 0.009, 22.319], [6.097, 4.142, 22.026], [9.599, 6.67, 21.833], [9.596, 2.671, 23.425], [2.386, 5.07, 18.089], [3.939, 8.693, 16.624], [0.872, 1.944, 18.333], [7.717, 9.559, 18.362], [6.098, 6.669, 21.832], [9.597, 4.142, 22.034], [4.804, 1.464, 18.453], [0.985, 10.494, 20.197], [0.83, 5.207, 20.174], [0.022, 1.28, 16.57], [7.847, 5.256, 22.315], [7.843, 3.819, 23.846], [5.585, 3.32, 18.777], [0.847, 5.258, 22.321], [6.575, 7.248, 16.366], [7.286, 6.107, 14.985], [9.632, 0.038, 17.928], [4.432, 4.686, 17.622], [2.479, 6.578, 19.62], [4.375, 5.62, 19.853], [4.459, 6.75, 16.701], [2.593, 1.422, 21.836], [2.596, 9.395, 22.034], [0.552, 4.01, 18.478], [9.665, 5.507, 18.12], [6.641, 0.9, 17.56], [0.845, 0.009, 22.321], [6.098, 1.419, 21.835], [5.845, 7.124, 19.73], [2.593, 6.673, 21.837], [7.146, 9.799, 11.967], [4.347, 5.257, 22.317], [7.915, 8.004, 19.668], [4.348, 6.624, 23.791], [8.274, 8.245, 16.915], [9.596, 9.393, 22.029], [4.348, 3.816, 23.844], [3.992, 8.107, 20.113], [6.098, 9.391, 22.029], [9.867, 1.127, 19.718], [8.084, 0.204, 20.039], [7.833, 5.481, 20.251], [0.846, 1.376, 23.796], [9.33, 3.025, 19.234], [9.504, 6.735, 19.801], [2.596, 2.671, 23.421], [0.339, 3.431, 16.422], [7.845, 9.067, 23.846], [0.844, 9.069, 23.846], [3.6, 0.249, 14.795], [2.546, 8.049, 18.082], [2.745, 9.634, 19.513], [2.595, 7.921, 23.422], [4.347, 9.066, 23.845], [0.847, 3.819, 23.848], [8.706, 1.203, 15.801], [7.847, 1.376, 23.795], [6.352, 5.895, 18.041], [4.346, 1.374, 23.79], [2.597, 4.143, 22.032], [9.596, 1.422, 21.839], [6.097, 7.919, 23.418], [9.596, 7.92, 23.419], [3.524, 10.395, 17.737], [0.305, 7.402, 16.469], [0.712, 7.741, 19.656], [2.835, 5.387, 13.293], [6.77, 4.198, 14.576], [0.666, 2.456, 12.521], [5.865, 8.63, 18.218], [4.011, 2.423, 14.968], [4.704, 4.153, 13.15], [2.016, 3.108, 14.364], [7.593, 4.155, 18.627], [1.311, 5.532, 14.884], [5.681, 10.234, 13.613], [4.956, 4.296, 15.728], [9.872, 9.202, 11.814], [5.67, 8.868, 15.478], [2.374, 8.567, 15.349], [4.225, 0.413, 20.086], [4.489, 8.894, 12.705]]}, "structure_after_r2SCAN": {"cell_angstrom": [10.5, 10.5, 29.0], "elements": "Si Si Si Si O Si O O O O O O O O Si O Si O O O O Si Si O Si O Si Si O Si O Si O O Si O O Si Si O Si O O O Si O Si O O O O O O O O Si O O O Si O O O O O O Si O O O Si O O O O Hf Hf Hf O O Hf O Hf O Hf O O Hf O O Hf Hf O O Hf Hf O O Hf Hf O O O O Hf O O Hf O Hf O O Hf O O O O O O O Hf O O O O Hf Hf O O O O O Hf Hf O O O O O O O O Hf Hf O Ba O Lu Lu Lu O Lu O O Lu O Lu O Ba O O O O", "tags": "1011010101001010100110011001000000101001000111001101111100101101010111101222222221111221111221211111112211122121212122121112112122111222121222221111111111111111111", "positions_angstrom": [[5.4, 2.89, 12.07], [0.029, 0.477, 6.143], [7.883, 1.174, 16.044], [1.385, 1.256, 9.836], [0.359, 4.674, 5.503], [8.079, 2.5, 11.156], [9.82, 3.483, 7.525], [7.056, 3.34, 12.223], [0.684, 6.24, 7.713], [5.209, 1.47, 12.789], [0.181, 1.954, 5.491], [3.672, 9.9, 7.795], [10.141, 7.796, 9.805], [10.15, 7.222, 5.514], [4.394, 4.018, 9.387], [7.643, 7.976, 5.592], [10.227, 6.387, 9.047], [6.54, 6.491, 7.39], [8.519, 3.264, 5.223], [1.994, 1.035, 11.292], [2.203, 9.265, 12.889], [5.299, 6.483, 8.402], [2.772, 0.63, 7.193], [8.236, 2.726, 16.406], [7.039, 10.34, 10.433], [7.267, 3.893, 7.445], [9.726, 9.904, 8.663], [1.458, 4.238, 10.376], [4.418, 3.445, 7.894], [9.18, 8.419, 6.019], [9.658, 9.838, 5.343], [4.358, 3.107, 6.324], [4.987, 6.878, 5.312], [2.139, 1.494, 8.421], [0.999, 3.659, 14.944], [1.559, 10.446, 6.351], [1.478, -0.442, 15.273], [0.732, 6.16, 6.083], [6.57, 6.749, 5.802], [5.13, 7.917, 9.052], [3.713, 6.039, 5.974], [9.44, 8.628, 7.638], [3.912, 6.239, 7.578], [6.737, 1.151, 14.912], [4.355, 9.318, 9.196], [2.79, 6.93, 11.914], [8.556, 4.02, 8.4], [9.779, 0.637, 7.587], [4.881, 3.007, 10.542], [10.131, 3.484, 14.089], [2.232, 6.563, 5.581], [9.292, 1.852, 11.958], [5.379, 5.31, 9.508], [5.598, 10.218, 9.699], [8.451, 3.372, 9.863], [2.756, 9.503, 14.416], [7.074, 5.351, 5.152], [8.817, 5.601, 8.723], [0.731, 2.782, 10.076], [9.993, 3.36, 5.914], [0.432, 5.404, 10.144], [7.043, 1.437, 10.589], [3.708, 4.437, 5.626], [0.413, 10.418, 9.672], [3.584, 1.677, 6.235], [1.719, 4.162, 11.987], [7.146, 3.866, 5.82], [2.855, 4.421, 9.638], [3.21, 9.107, 10.337], [8.364, 9.968, 9.556], [3.289, 8.458, 11.85], [5.812, 2.971, 5.59], [4.374, 2.19, 17.042], [1.603, 6.103, 23.627], [8.607, 6.103, 23.62], [5.106, -0.516, 22.149], [6.855, 2.148, 23.25], [8.606, -0.514, 22.151], [6.856, 3.619, 21.857], [10.358, 6.148, 21.664], [10.355, 2.148, 23.256], [3.106, 4.58, 17.918], [4.614, 8.168, 16.463], [1.576, 1.46, 18.167], [8.368, 9.093, 18.228], [6.857, 6.147, 21.664], [10.356, 3.619, 21.866], [5.468, 1.005, 18.25], [1.726, 9.987, 20.015], [1.59, 4.699, 20.03], [0.585, 0.84, 16.453], [8.606, 4.734, 22.147], [8.602, 3.296, 23.677], [6.339, 2.82, 18.548], [1.606, 4.736, 22.152], [7.269, 6.802, 16.179], [8.059, 5.684, 14.829], [10.239, -0.399, 17.788], [5.191, 4.196, 17.4], [3.214, 6.064, 19.439], [5.129, 5.113, 19.625], [5.164, 6.241, 16.524], [3.352, 0.899, 21.667], [3.355, 8.872, 21.866], [1.28, 3.525, 18.355], [10.374, 5.03, 17.993], [7.287, 0.35, 17.385], [1.604, -0.514, 22.153], [6.858, 0.896, 21.667], [6.595, 6.595, 19.548], [3.352, 6.15, 21.669], [7.311, 9.659, 11.873], [5.106, 4.735, 22.148], [8.634, 7.5, 19.479], [5.107, 6.101, 23.622], [8.925, 7.847, 16.725], [10.355, 8.87, 21.861], [5.106, 3.294, 23.675], [4.731, 7.593, 19.938], [6.856, 8.868, 21.86], [10.591, 0.628, 19.579], [8.811, -0.318, 19.919], [8.547, 4.974, 20.082], [1.605, 0.854, 23.628], [10.054, 2.53, 19.134], [10.209, 6.237, 19.648], [3.356, 2.148, 23.253], [0.708, 3.01, 16.406], [8.604, 8.545, 23.677], [1.602, 8.546, 23.678], [4.031, -0.042, 14.664], [3.263, 7.57, 17.916], [3.51, 9.144, 19.356], [3.354, 7.398, 23.254], [5.106, 8.543, 23.676], [1.606, 3.296, 23.68], [9.306, 0.591, 15.53], [8.606, 0.853, 23.626], [7.128, 5.412, 17.818], [5.105, 0.852, 23.622], [3.356, 3.621, 21.864], [10.355, 0.899, 21.67], [6.856, 7.397, 23.25], [10.355, 7.397, 23.25], [4.264, 9.896, 17.559], [0.965, 7.166, 16.484], [1.429, 7.211, 19.459], [3.009, 5.342, 13.183], [7.811, 3.711, 14.478], [0.795, 2.303, 12.492], [6.554, 8.1, 18.031], [4.445, 2.186, 14.79], [4.571, 3.911, 13.038], [2.107, 2.565, 14.324], [8.356, 3.656, 18.423], [1.667, 5.134, 14.893], [5.971, 9.928, 13.555], [5.795, 3.778, 15.528], [9.975, 9.032, 11.843], [6.272, 8.393, 15.247], [3.113, 8.042, 15.081], [4.977, -0.066, 19.896], [4.71, 8.662, 12.518]]}, "run_times": ["melt and quench of 2 cells with the learned potential PET-MAD, 64 runs (163 atoms): 1,997 to 6,034 s each on 4 vCPUs (AMD EPYC, Intel Xeon).", "r²SCAN relaxation, 128 runs (163 atoms): 150 to 2,032 s each on 16 vCPUs (AMD EPYC, Intel Xeon).", "HSE06 single point, 4 runs (163 atoms): 460 to 1,134 s each on 16 vCPUs (AMD EPYC, Intel Xeon)."]}